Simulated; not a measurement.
{"formula": "Rb3Bi2PuTe6", "space_group": "C2/m", "property": "effective masses", "method": {"name": "r²SCAN+rVV10 without spin–orbit coupling or phonons, as the bare bands' conductivity masses, averaged over each edge's carriers at 300 K", "program": "The DFT code and BoltzTraP2 26.3.1"}, "notes": ["A carrier's mass is the harmonic mean over directions.", "The distance to the next band is the least at one k-point, among the states within 0.1 eV of the edge.", "The moments are held in their order, which a real crystal may have lost at 300 K. Another order, even of nearly the same energy, can halve or double a heavy mass.", "Values are capped at 50 mₑ. A heavier mass is only rough, and the interpolation's noise can make it far too light.", "In reality an actinide's 5f bands are much changed by spin–orbit coupling and by correlation, which are left out, so the figures for any edge that is made of them are only a rough guide.", "The remaining notes are on the crystal's structure and ground state.", "A partly filled 5f shell has several states in r²SCAN, and a calculation can end in one that is up to 0.1 eV per atom above the lowest, with another gap and another ranking of the magnetic orders.", "The ground state's band edges weren't searched for again with spin–orbit coupling, so its gap with that may be too wide. The ground state's two gaps alone don't show whether spin–orbit coupling has inverted the bands.", "With moments on an open 5f shell, the gap in r²SCAN+rVV10 was typically one to two thirds of HSE06's in our tests, both without spin–orbit coupling, which may narrow them.", "With spin–orbit coupling a gap in r²SCAN+rVV10 is usually too narrow, unless the bands are inverted, so it needn't be nearer the real one than the gap without.", "r²SCAN+rVV10 can choose the wrong magnetic order, or give one to a crystal that really has none."], "caution": "Some of these results are doubtful; see the notes after them.", "values": {"electron_mass_mₑ": 25, "electron_masses_by_direction_mₑ": {"at 9° from a": 14, "along b": 31, "at 9° from the normal to the ab plane": "over 50"}, "electron_density_of_states_mass_mₑ": 12, "effective_density_of_conduction_states_at_300_K_per_cm3": 9.9e+20, "distance_to_the_next_conduction_band_of_its_spin_eV": 0.0, "hole_mass_mₑ": "over 50", "hole_masses_by_direction_mₑ": {"along a": "over 50", "along b": "over 50", "normal to the ab plane": "over 50"}, "hole_density_of_states_mass_mₑ": 18, "effective_density_of_valence_states_at_300_K_per_cm3": 1.8e+21, "distance_to_the_next_valence_band_of_its_spin_eV": 0.12}, "structure": {"cell": {"a": 7.946, "b": 13.751, "c": 8.85, "beta": 107.5}, "sites": [["Rb", "2a", 0, 0, 0], ["Rb", "4g", 0, 0.3327, 0], ["Bi", "4h", 0, 0.1668, 0.5], ["Pu", "2d", 0, 0.5, 0.5], ["Te", "4i", 0.2338, 0, 0.7063], ["Te", "8j", 0.2355, 0.333, 0.7043]], "relaxed_in": "r²SCAN+rVV10", "starting_structure": "a calculated one from the Alexandria database"}, "ground_state": {"method": "r²SCAN+rVV10", "program": "dft", "energy_above_hull_meV_per_atom": 2, "magnetic_order": "antiferromagnetic", "kind_of_order_is_decided_in_this_method": false}, "notes_on_the_results": {"notes": ["Electrons: 13.7 mₑ at 9° from a, 31.4 along b and 58 at 9° from the normal to the ab plane, with a harmonic mean of 24.5. Their density-of-states mass, with all bands and valleys, is 11.6 mₑ. At the edge's own wavevector, the next band of its spin lies 0.03 eV higher. Among the states within 0.1 eV of the edge, that vertical distance falls to zero.", "Holes: 800 mₑ along a, 1200 along b and 19000 normal to the ab plane, with a harmonic mean of 1400. Their density-of-states mass, with all bands and valleys, is 17.6 mₑ. At the edge's own wavevector, the next band of its spin lies 0.12 eV lower. Among the states within 0.1 eV of the edge, that vertical distance is no smaller.", "The gap of these bands, 1.00 eV, is well under HSE06's, 2.26, so their edges may be other states than the real ones, or have other shapes.", "The magnetic cell is twice as large as the crystal's primitive cell. That folds the bands, so the next band can be the same one, brought from another wavevector.", "A check of the slopes at some points suggests that the interpolation makes the electrons about 10% too heavy.", "The remaining notes are on the crystal's structure and ground state.", "The ground state's moments on plutonium are the spins alone, without the orbital moments that spin–orbit coupling brings. The real moments on plutonium, and their order, may be quite different, or they may vanish.", "The magnetic order is undecided, since the orders that were compared may have ended in different structures or states."], "on_the_method": {"known_error": "We have no test on magnets or on bands as narrow as its electrons' and holes', whose masses depend strongly on the functional, and whose real carriers often hop as small polarons."}}, "run_times": {"this_property": ["r²SCAN+rVV10 single point with band energies, 5 runs (24 atoms, 80 k-points, spin-polarised): from 10 min (bands at 24 k-points) to 19 min (bands at 320 k-points) on 32 vCPUs (Intel Xeon), summing to 76 min.", "BoltzTraP2, band interpolation and Boltzmann transport (24 atoms, 14 bands, 152 irreducible k-points): 4 s on 4 vCPUs (AMD EPYC).", "Together these used 40 vCPU-hours."]}}